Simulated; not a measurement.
{"formula": "Ir2CoGa", "space_group": "Fm-3m", "property": "relaxed structure and formation energy", "method": {"name": "r²SCAN", "program": "our DFT code", "known_error": "On magnetic metals in our tests, it missed measured formation enthalpies by 0.08 eV per atom and volumes by 2% on average. Its competing phases and elements may have used any of our builds. Put on one zero, their energies agreed within 0.13 meV per atom in nine of ten, but about one magnetic run in fifty ended in another state."}, "notes": ["A learned potential took the relaxation's first steps, and DFT finished it. No distortion of lower symmetry was looked for, except any that an order of spins or orbitals brings, so the crystal may be unstable against one.", "The values with spin–orbit coupling rest on a further run, with no atom moved and the spins started along c. All the others leave it out. In our tests on six compounds, our DFT code and VASP differed by 0.01 eV per atom on average in the coupling's effect on the formation energy.", "The hull is built from a list of measured and predicted phases of these elements, in the same method. Most of those were relaxed by a learned potential and then loosely by DFT, which in a few left the potential's cell as it was.", "In our tests the cohesive energies of 22 transition metals missed by 0.4 eV per atom on average, and a compound carries its elements' errors in proportion.", "The states at the Fermi level are averaged over about 0.1 eV.", "The formation energy is relative to fcc Ir, ferromagnetic fcc Co (lower in r²SCAN than its usual form) and α-Ga.", "Our list of phases has no other structure of this formula, so none was compared.", "r²SCAN puts the magnetic metals Cr, Fe and Co too low in energy beside many of their compounds, so one that has been made can seem unstable, most of all where that element is among its competing phases. In our tests, the formation energies of CoSb, Co₂P, Zr₂Co, HfCo₂, FeGe, FeSi and Cr₃Si lay about 0.1 to 0.2 eV per atom above measured ones, but those of Pt's alloys with Cr or Fe (CrPt₃, FePt, FePt₃ and Fe₃Pt) lay about as far below.", "r²SCAN can give a metal moments that are too large, or that the real one lacks, and can choose the wrong order."], "caution": "Some of these results are doubtful; see the notes after them.", "structure": {"cell": {"a": 5.974}, "sites": [["Ir", "8c", 0.25, 0.25, 0.25], ["Co", "4a", 0, 0, 0], ["Ga", "4b", 0.5, 0.5, 0.5]], "relaxed_in": "r²SCAN", "before_relaxation": {"source": "a calculated one from the Alexandria database", "space_group": "Fm-3m", "cell": {"a": 6.027}, "sites": [["Ir", "8c", 0.25, 0.25, 0.25], ["Co", "4a", 0, 0, 0], ["Ga", "4b", 0.5, 0.5, 0.5]]}}, "values": {"formation_energy_eV_per_atom": -0.187, "energy_above_hull_meV_per_atom": 33, "cohesive_energy_eV_per_atom": 5.64, "band_gap_eV": 0.0, "states_at_fermi_level_per_eV_per_atom": 1.08, "unenhanced_sommerfeld_coefficient_mJ_per_K2_per_mol_of_atoms": 2.54, "density_g_per_cm3": 15.98, "volume_Å3_per_atom": 13.33, "magnetic_order": "ferromagnetic", "kind_of_order_is_decided_in_this_method": true, "net_moment_μB_per_formula_unit": 2.61, "formation_energy_with_spin_orbit_eV_per_atom": -0.168, "band_gap_with_spin_orbit_eV": 0.0, "states_at_fermi_level_with_spin_orbit_per_eV_per_atom": 0.92, "dimensions_of_bonding": 3, "is_polar": false, "nearest_neighbours_Å": {"Ir–Co": 2.59, "Ir–Ga": 2.59}, "neighbours": {"Ir": "4 Ga at 2.59 Å, 4 Co at 2.59 Å and 6 Ir at 2.99 Å", "Co": "8 Ir at 2.59 Å and 6 Ga at 2.99 Å", "Ga": "8 Ir at 2.59 Å and 6 Co at 2.99 Å"}, "lowest_mixture_of_other_formulas": [{"formula": "IrGa", "space_group": "C2/m", "share_of_atoms": 0.5, "formation_energy_eV_per_atom": -0.441, "structure_is_by_analogy": true}, {"formula": "Co", "share_of_atoms": 0.25}, {"formula": "Ir", "share_of_atoms": 0.25}], "energy_above_that_mixture_meV_per_atom": 33}, "notes_on_the_results": {"notes": ["The IrGa in the mixture lies 11 meV per atom below a measured form, which is in space group Pm-3m (COD 1523837).", "The relaxed crystal is itself among the listed phases, one built by analogy with a form of Ir₂FeGa.", "Spin–orbit coupling's change in the states at the Fermi level is so large that it may come from a sharp peak in the density of states, and is then unreliable."]}, "run_times": {"relaxation_and_ground_state": ["The learned potential PET-OMat, first guess at the structure, which DFT may not use (4 atoms): 8 s on 4 vCPUs (Intel Xeon).", "Our DFT code, r²SCAN single point, 8 runs: from 4 s (4 atoms, 9×9×9 k-mesh, light settings) to 20 s (8 atoms, 864 k-points, spin-polarised) on 4 vCPUs (AMD EPYC), summing to 79 s.", "Our DFT code, r²SCAN single point, 3 runs (16 atoms, spin-polarised): from 8 s (256 k-points, light settings) to 34 s (1,024 k-points) on 16 vCPUs (AMD EPYC), summing to 51 s.", "Our DFT code, r²SCAN relaxation (4 atoms, 9×9×9 k-mesh, spin-polarised, 4 steps): 11 s on 4 vCPUs (AMD EPYC).", "Our DFT code, r²SCAN relaxation, 4 runs (spin-polarised): from 6 s (4 atoms, 16×16×16 k-mesh, 4 steps) to 17 s (16 atoms, 196 k-points, 5 steps) on 16 vCPUs (AMD EPYC), summing to 48 s.", "Our DFT code, r²SCAN single point with band energies (4 atoms, 16×16×16 k-mesh, bands at 145 k-points, spin-polarised): 18 s on 4 vCPUs (AMD EPYC).", "Our DFT code, r²SCAN single point with density of states (4 atoms, 14×14×14 k-mesh, spin-polarised): 15 s on 4 vCPUs (AMD EPYC).", "Our DFT code, r²SCAN+SOC single point with density of states (4 atoms, 14×14×14 k-mesh): 29 s on 16 vCPUs (AMD EPYC).", "Together these used 43 vCPU-minutes."]}}